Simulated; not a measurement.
{"formula": "LaPaS3", "space_group": "Pnma", "property": "orbital make-up of the electronic states", "method": {"name": "r²SCAN, with Löwdin's projections of the states", "program": "our DFT code", "known_error": "In our tests on 61 crystals, our DFT code and VASP agreed within 0.05 eV on a centre and 1 point on a share nine times in ten, but another choice of orbitals often changes a share by 10 to 60% of itself, and typically moves a centre by 0.1 eV, or by 0.3 for an early metal's d and 0.7 for a metal's p."}, "notes": ["Our DFT code projects the states on free atoms' orbitals, made orthogonal by Löwdin's method, and our own script averages over energy, so counts and shares are approximate.", "A shell's centre is the mean energy of the middle 80% of its filled states, over all its element's atoms, and its marks are the means around their 10% and 90% points. Its count includes its share of the bonds, so a formally empty shell has one too.", "Energies are from the Fermi level, and states are counted down to −12 eV, or −17 for La 5d, Pa 6d and S 3p. A shell may have gaps between its marks, so its centre is a mean and needn't be a level. Weight in a distant band can pull a mark far out, and the centre too.", "In reality the 5f states of Pa are much changed by spin–orbit coupling and by correlation, which are left out, so their figures are only a rough guide.", "Densities of states are of both spins, and are converged to about 5%, except beside narrow peaks and in dips. Those at the Fermi level are averaged over about 0.1 eV, so beside a steep edge they take in its tail.", "The rest of the states lies in shells that aren't named, such as most elements' outer s, or in no orbital, as between the atoms. Most metals' empty p shells aren't projected on, so their neighbours' counts and shares take in part of that weight.", "The d shells of La and Pa are wide enough to take in part of the neighbours' states, so their weight in the filled states and at the Fermi level can be too high.", "The f shell of La is empty in the free atom, so its count is mixed in from other states, and its weight in the filled states and at the Fermi level depends much on the projection.", "The remaining notes are on the crystal's structure and ground state.", "Few compounds of Pa have been made, so a missing competing phase is likelier than usual.", "A partly filled 5f shell has several states in r²SCAN, and a calculation can end in one that is up to 0.1 eV per atom above the lowest, with another gap and another ranking of the magnetic orders.", "r²SCAN puts the filled 5f levels of protactinium too high and the empty ones too low, which can close a gap.", "r²SCAN can give a metal moments that are too large, or that the real one lacks, and can choose the wrong order."], "caution": "Some of these results are doubtful; see the notes after them.", "values": {"filled_shells": {"La 5d": {"electrons_per_atom": 1.8, "centre_eV": null, "lower_mark_eV": null, "upper_mark_eV": -1.2}, "La 4f": {"electrons_per_atom": 0.2, "centre_eV": -2.99, "lower_mark_eV": -4.8, "upper_mark_eV": -0.3}, "Pa 6d": {"electrons_per_atom": 2.4, "centre_eV": null, "lower_mark_eV": null, "upper_mark_eV": -1.1}, "Pa 5f": {"electrons_per_atom": 1.8, "centre_eV": -1.2, "lower_mark_eV": -4.0, "upper_mark_eV": 0.0}, "S 3p": {"electrons_per_atom": 4.5, "centre_eV": -4.13, "lower_mark_eV": -5.5, "upper_mark_eV": -2.9}}, "states_at_the_fermi_level_per_eV_per_atom": 0.13, "mean_states_per_eV_per_atom_in_ranges_from_the_fermi_level": {"−1.5 to 0 eV": 0.27, "−0.3 to 0 eV": 0.71, "0 to 0.3 eV": 0.066, "0 to 1.5 eV": 1.38}, "shares_at_the_fermi_level_percent": {"Pa 5f": 86, "Pa 6d": 5, "La 5d": 3, "S 3p": 3, "La 4f": 2, "the rest": 2}, "states_at_the_fermi_level_per_eV_per_atom_of_its_element": {"La 5d": 0.021, "La 4f": 0.01, "Pa 6d": 0.028, "Pa 5f": 0.54, "S 3p": 0.006}}, "structure": {"cell": {"a": 7.54, "b": 4.049, "c": 15.644}, "sites": [["La", "4c", 0.1106, 0.25, 0.2024], ["Pa", "4c", 0.2575, 0.25, 0.9582], ["S", "4c", 0.0107, 0.25, 0.4014], ["S", "4c", 0.1704, 0.25, 0.7817], ["S", "4c", 0.3735, 0.25, 0.5653]], "relaxed_in": "r²SCAN", "starting_structure": "a calculated one from the Alexandria database"}, "ground_state": {"method": "r²SCAN", "program": "our DFT code", "energy_above_hull_meV_per_atom": 22, "magnetic_order": "antiferromagnetic"}, "notes_on_the_results": {"notes": ["Part of La 5d lies far down, among the s bands, which pull its lower mark down to −12.0 eV, and can pull its centre too, which comes out at −4.77 eV, so neither is given as a value.", "Part of Pa 6d lies far down, among the s bands, which pull its lower mark down to −13.6 eV, and can pull its centre too, which comes out at −5.26 eV, so neither is given as a value.", "Averaged over about 0.1 eV, the curve that gives the ranges' means has 0.411 at its own Fermi level, so the figures at the Fermi level depend much on how the states are smeared and sampled.", "Within 1.5 eV of the Fermi level the density of states, per eV and atom and averaged over about 0.1 eV, is highest (3.04) at the upper end of that range. Unaveraged, it is under 0.002, as in a gap or a very light band, from about −2.37 to −1.12 eV.", "The remaining notes are on the crystal's structure and ground state.", "The ground state's moments on protactinium are the spins alone, without the orbital moments that spin–orbit coupling brings. The real moments on protactinium, and their order, may be quite different, or they may vanish.", "The ground state's bands, in r²SCAN, touch or overlap only slightly, and that functional can close a real gap."]}, "run_times": {"this_property": ["Our DFT code, r²SCAN single point with density of states (20 atoms, 135 k-points, 720-point k-mesh for the density of states, spin-polarised): 8.4 min on 16 vCPUs (Intel Xeon)."]}}